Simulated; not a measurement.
{"formula": "Pd7Bi", "space_group": "Fm-3m", "property": "optical response and colour of a metal", "method": {"name": "r²SCAN", "program": "dft", "known_error": "In our tests on 21 metals, its reflectance near 633 nm missed the measured one by 4 percentage points in the median, but by 19 to 28 in copper, TiN and AuAl₂, and in an earlier test by 38 in VN."}, "notes": ["The spectrum is that of independent particles, without local fields or spin–orbit coupling. The free electrons' damping isn't calculated, but taken as 0.1 eV. The transitions between bands are smeared by 0.1 eV, and their lifetimes, which would smooth peaks and dips, are left out.", "A reflectance is a flat surface's at normal incidence, and the colour is that of its mirror reflection in daylight. They and ε are means over polarisations. The film is free-standing and has that mean ε, and the sunlight is AM1.5G. The sphere is far smaller than the wavelength, and a value for a range is a mean over photon energy.", "The lowest plasmon is taken as the first energy at which ε₁ rises through zero with an ε₂ under 2, or under 5 if that zero is sharp."], "values": {"unscreened_plasma_energy_of_free_electrons_eV": 3.07, "lowest_plasmon_eV": null, "interband_onset_eV": null, "reflectance_percent": {"450 nm": 59, "550 nm": 61, "633 nm": 67, "650 nm": 67}, "permittivity_at_633_nm": {"ε1": -12, "ε2": 25}, "interband_ε2": {"0.5 eV": 95, "0.75 eV": 67, "1 eV": 57, "1.25 eV": 46, "1.5 eV": 36, "2 eV": 23, "3 eV": 14, "5 eV": 5.4}, "plasmonic_quality_−ε1/ε2_at_633_nm": 0.46, "colour_CIELAB": {"L*": 83, "a*": 3, "b*": 3, "C*": 4}, "sunlight_absorbed_by_an_opaque_piece_percent": 34, "daylight_through_a_10_nm_film_percent": 21, "absorption_of_a_small_sphere_in_water_um2_per_um3": {"400 to 700 nm": 14, "700 to 1350 nm": 3.5}, "mean_interband_ε2_from_800_to_2500_nm": 58}, "structure": {"cell": {"a": 7.998}, "sites": [["Pd", "4a", 0, 0, 0], ["Pd", "24d", 0, 0.25, 0.25], ["Bi", "4b", 0.5, 0.5, 0.5]], "relaxed_in": "r²SCAN", "starting_structure": "a calculated one from the Open Quantum Materials Database"}, "ground_state": {"method": "r²SCAN", "program": "dft", "energy_above_hull_meV_per_atom": 9, "magnetic_order": "none"}, "notes_on_the_results": {"notes": ["The mean ε₁ first rises through zero at 0.40 eV, but with an ε₂ of 106 that is too damped to count as a plasmon. The mean ε has no plasmon up to 24 eV.", "The mean ε₂ of the transitions between bands is already over 1 at 0.3 eV, the lowest energy that is looked at, so no onset is given.", "The absorption of a small sphere of it in water has no strong, clear peak between 0.5 and 5 eV, but rises to 98 μm² per μm³ by 5 eV. The sphere's plasmon needs ε₁ near −3.5 and a small ε₂."]}, "run_times": {"this_property": ["r²SCAN single point with independent-particle optics (8 atoms, 8×8×8 k-mesh, 146 bands, k·p interpolation between the k-points): 65 s on 4 vCPUs (AMD EPYC)."]}}